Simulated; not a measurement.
{"formula": "Sc6MgSn", "space_group": "P4/mmm", "property": "a calculation that gave no result", "of": {"calculation": "magnetocrystalline anisotropy", "settings": {"functional": "r2SCAN", "self-consistent": false}}, "method": {"name": "magnetocrystalline anisotropy, for the crystal as relaxed in r²SCAN", "program": "dft"}, "notes": ["The remaining notes are on the crystal's structure and ground state.", "r²SCAN can give a metal moments that are too large, or that the real one lacks, and can choose the wrong order."], "structure": {"cell": {"a": 4.531, "c": 9.208}, "sites": [["Sc", "1a", 0, 0, 0], ["Sc", "1b", 0, 0, 0.5], ["Sc", "4i", 0, 0.5, 0.2554], ["Mg", "1c", 0.5, 0.5, 0], ["Sn", "1d", 0.5, 0.5, 0.5]], "relaxed_in": "r²SCAN", "starting_structure": "a calculated one from the Alexandria database"}, "ground_state": {"method": "r²SCAN", "program": "dft", "energy_above_hull_meV_per_atom": 34, "magnetic_order": "ferromagnetic"}, "notes_on_the_results": {"notes": ["The anisotropy is not settled, since the spins' response to spin–orbit coupling could not be solved."]}, "run_times": {"this_calculation": ["r²SCAN single point with force-theorem magnetic anisotropy, stopped by an error (8 atoms, 216 k-points, spin-polarised): 24 s on 16 vCPUs (AMD EPYC)."]}}